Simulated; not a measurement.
{"formula": "Y10PtAl3", "space_group": "P6_3/mmc", "property": "Bader charges", "method": {"name": "r²SCAN, with Bader's analysis of the density", "program": "our DFT code", "known_error": "In our tests on over 100 crystals, our DFT code's and VASP's mean charges of an element differed by 0.01 e in the median, and by about 0.3 e at most, in perchlorates, where our DFT code's match a calculation with all the electrons."}, "notes": ["Sites are numbered by element in the order of the structure's list, and are given only where an element's atoms differ by 0.05 e or more.", "A Bader charge is not an oxidation state: in a salt it's usually smaller, and in an alloy it also counts how the atoms share the space.", "Our own script averages the atoms' charges, and gives any maximum of the density on a bond between two like atoms of a non-metal or metalloid to those atoms.", "Electrons between the atoms, as in an electride, count as an atom's unless the density has a maximum there.", "The values leave out spin–orbit coupling."], "caution": "The crystal's structure or ground state is in some doubt; see the notes after the results.", "structure": {"cell": {"a": 9.753, "c": 9.522}, "sites": [["Y", "2a", 0, 0, 0], ["Y", "6h", 0.5427, 0.0854, 0.25], ["Y", "12k", 0.2055, 0.411, 0.0598], ["Pt", "2c", "1/3", "2/3", 0.25], ["Al", "6h", 0.8832, 0.7664, 0.25]], "relaxed_in": "r²SCAN", "starting_structure": "a calculated one from the Open Quantum Materials Database"}, "values": {"mean_charges_e": {"Y": 1.03, "Pt": -3.15, "Al": -2.11}, "charges_of_unlike_sites_e": {"Y1": 1.1, "Y2": 0.7, "Y3": 1.18}, "mean_basin_volumes_Å3": {"Y": 23.0, "Pt": 39.1, "Al": 38.2}, "electrons_outside_the_atoms_per_formula_unit": 0.77}, "ground_state": {"method": "r²SCAN", "program": "our DFT code", "energy_above_hull_meV_per_atom": 2, "magnetic_order": "ferromagnetic", "kind_of_order_is_decided_in_this_method": false}, "notes_on_the_results": {"notes": ["The density has maxima away from the nuclei, whose 0.77 electrons per formula unit belong to no atom.", "The basins leave out 2% of the cell, where the density is under 0.001 electrons per bohr³ or belongs to no atom.", "The remaining notes are on the crystal's structure and ground state.", "The magnetic order is undecided, since the lowest states are too close to rank with confidence. DFT often gives a metal weak moments that the real one lacks, so this one's may not be real."]}, "run_times": {"this_property": ["Our DFT code, r²SCAN single point with Bader charges (28 atoms, 6×6×6 k-mesh, spin-polarised): 76 s on 16 vCPUs (AMD EPYC)."]}}